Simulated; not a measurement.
{"formula": "V4GaC2", "space_group": "Cmcm", "property": "Bader charges", "method": {"name": "r²SCAN, with Bader's analysis of the density", "program": "our DFT code", "known_error": "In our tests on over 100 crystals, our DFT code's and VASP's mean charges of an element differed by 0.01 e in the median, and by about 0.3 e at most, in perchlorates, where our DFT code's match a calculation with all the electrons."}, "notes": ["Sites are numbered by element in the order of the structure's list, and are given only where an element's atoms differ by 0.05 e or more.", "A Bader charge is not an oxidation state: in a salt it's usually smaller, and in an alloy it also counts how the atoms share the space.", "Our own script averages the atoms' charges, and gives any maximum of the density on a bond between two like atoms of a non-metal or metalloid to those atoms.", "Electrons between the atoms, as in an electride, count as an atom's unless the density has a maximum there."], "caution": "The crystal's structure or ground state is in some doubt; see the notes after the results.", "structure": {"cell": {"a": 3.044, "b": 9.905, "c": 10.394}, "sites": [["V", "4a", 0, 0, 0], ["V", "4c", 0, 0.4099, 0.25], ["V", "8f", 0, 0.2565, 0.605], ["Ga", "4c", 0, 0.1077, 0.25], ["C", "8f", 0, 0.3655, 0.0595]], "relaxed_in": "r²SCAN", "starting_structure": "a calculated one from the Alexandria database"}, "values": {"mean_charges_e": {"V": 1.16, "Ga": -1.02, "C": -1.81}, "charges_of_unlike_sites_e": {"V1": 1.38, "V2": 0.93, "V3": 1.16}, "mean_basin_volumes_Å3": {"V": 9.6, "Ga": 17.7, "C": 11.2}}, "ground_state": {"method": "r²SCAN", "program": "our DFT code", "energy_above_hull_meV_per_atom": 51, "magnetic_order": "antiferromagnetic", "kind_of_order_is_decided_in_this_method": false}, "notes_on_the_results": {"notes": ["The remaining notes are on the crystal's structure and ground state.", "The magnetic order is undecided, since the lowest states are too close to rank with confidence. Only some starts reach its moments, and DFT often gives such a metal moments that the real one lacks, so this one's may not be real."]}, "run_times": {"this_property": ["Our DFT code, r²SCAN single point with Bader charges (28 atoms, 288 k-points, spin-polarised): 2.9 min on 16 vCPUs (AMD EPYC)."]}}